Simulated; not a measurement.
{"formula": "C6H8AgBF4N4", "space_group": "P-1", "property": "spin–orbit splittings at the band edges", "method": {"name": "r²SCAN with spin–orbit coupling", "program": "dft", "known_error": "In our tests on 11 semiconductors with no atom heavier than tellurium, r²SCAN's split-off energies were typically 5% under the measured ones (in Carrier and Wei, arXiv:cond-mat/0403409), while its gaps are usually too narrow, and its spin splittings have had only one test against measurement (Sakano et al., arXiv:1205.3005)."}, "notes": ["The bands, and so the gap, were made self-consistent with spin–orbit coupling, with no atom moved.", "The crystal has an inversion, which with time reversal keeps every level twofold, so no band's spins are split.", "Coordinates of k are in the reciprocal axes of the conventional cell.", "The remaining notes are on the crystal's structure and ground state.", "r²SCAN+rVV10 puts Cu's and Ag's filled d levels too high, so such a compound's gap is typically 0.6 to 1.1 eV too narrow, and can close."], "values": {"r²SCAN_gap_without_the_coupling_eV": 3.74, "r²SCAN_gap_with_the_coupling_eV": 3.72, "valence_top_at": "zone-boundary point k = (0, 0.5, 0.5)", "conduction_bottom_at": "zone-boundary point k = (0.5, −0.5, 0)", "valence_spin_splitting_meV": 0, "valence_spin_splitting_coefficient_α_eV_Å": 0, "conduction_spin_splitting_meV": 0, "conduction_spin_splitting_coefficient_α_eV_Å": 0}, "structure": {"cell": {"a": 5.125, "b": 7.8, "c": 12.433, "alpha": 77.89, "beta": 88.11, "gamma": 89.76}, "sites": [["Ag", "1a", 0, 0, 0], ["Ag", "1g", 0, 0.5, 0.5], ["B", "2i", 0.0717, 0.1079, 0.6989], ["C", "2i", 0.3075, 0.3086, 0.0311], ["C", "2i", 0.3376, 0.3271, 0.9181], ["C", "2i", 0.3453, 0.3447, 0.3296], ["C", "2i", 0.4957, 0.531, 0.6378], ["C", "2i", 0.4614, 0.185, 0.3706], ["C", "2i", 0.4745, 0.7868, 0.9256], ["N", "2i", 0.2959, 0.6094, 0.5809], ["N", "2i", 0.3263, 0.782, 0.5766], ["N", "2i", 0.3212, 0.8241, 0.0067], ["N", "2i", 0.4385, 0.7532, 0.1008], ["H", "2i", 0.1489, 0.3562, 0.0756], ["H", "2i", 0.2191, 0.3889, 0.8509], ["H", "2i", 0.1705, 0.3668, 0.283], ["H", "2i", 0.1921, 0.8678, 0.5388], ["H", "2i", 0.4117, 0.0536, 0.3643], ["H", "2i", 0.3572, 0.7691, 0.1736], ["H", "2i", 0.4217, 0.8325, 0.8413], ["H", "2i", 0.5139, 0.3904, 0.6517], ["F", "2i", 0.0456, 0.1009, 0.587], ["F", "2i", 0.0209, 0.0471, 0.2342], ["F", "2i", 0.075, 0.7491, 0.2788], ["F", "2i", 0.3346, 0.133, 0.7177]], "relaxed_in": "r²SCAN+rVV10", "starting_structure": "a measured one from the Crystallography Open Database"}, "ground_state": {"method": "r²SCAN+rVV10", "program": "dft", "energy_above_hull_meV_per_atom": 230, "magnetic_order": "none"}, "notes_on_the_results": {"notes": ["Without the coupling, neither edge is a threefold level that lies clear of the other bands, so no split-off energy is given.", "The remaining notes are on the crystal's structure and ground state.", "Its volume ends 11% smaller than in the measured structure from which it began. The calculation leaves out thermal and zero-point expansion."]}, "run_times": {"this_property": ["r²SCAN single point, 2 runs (48 atoms): 10 s (24 k-points) and 28 s (96 k-points) on 16 vCPUs (Intel Xeon).", "r²SCAN single point with band energies, 3 runs (48 atoms, 24 k-points): from 14 s (bands at 30 k-points) to 52 s (bands at 110 k-points) on 16 vCPUs (Intel Xeon), summing to 98 s.", "r²SCAN+SOC single point with band energies (48 atoms, 24 k-points, with a search for the band edges over many further k-points): 29 s on 16 vCPUs (Intel Xeon).", "Together these used 44 vCPU-minutes."]}}